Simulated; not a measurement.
{"formula": "CuInTe2", "space_group": "I-42d", "property": "Seebeck coefficient against doping and temperature", "of": {"carriers": "holes"}, "method": {"name": "Boltzmann equation at a constant relaxation time, on r²SCAN's bands with spin–orbit coupling and without rVV10", "program": "The DFT code and BoltzTraP2 26.3.1", "known_error": "In our tests on 18 doped crystals with gaps under 1 eV in r²SCAN, it missed 76 measured coefficients by 24 μV/K in the median, and nine in ten by under 100."}, "notes": ["BoltzTraP2 interpolated the bands from 139 k-points that symmetry leaves distinct, and misses further points near the edges by about 1 meV.", "The undoped values hang on the gap, and the coefficient above all on the assumption that electrons and holes have the same relaxation time. At 300 K they hold only for a perfect crystal, since a real one's defects can outnumber so few carriers.", "Each mass is that of one parabolic band with as many holes and the same conductivity or Seebeck coefficient. Those are of the holes alone, and count the undoped crystal's own among them.", "The values without an axis are for grains of all orientations side by side.", "While one sign of carrier conducts, the coefficient depends on how the relaxation time changes with energy, and not on its length. The second set of values has scattering in proportion to the density of states, which in doped crystals missed measurements by more, nearly always falling short, and sometimes had the wrong sign.", "Doping only moves the Fermi level in the static crystal's bands, which is crude at 10²¹ per cm³. Phonon drag and polarons are left out, and whether the crystal can be so doped or so heated isn't calculated.", "The remaining notes are on the crystal's structure and ground state.", "The ground state's two gaps alone don't show whether spin–orbit coupling has inverted the bands.", "r²SCAN+rVV10 puts Cu's and Ag's filled d levels too high, so such a compound's gap is typically 0.6 to 1.1 eV too narrow, and can close.", "With spin–orbit coupling a gap in r²SCAN+rVV10 is usually too narrow, unless the bands are inverted, so it needn't be nearer the real one than the gap without."], "caution": "Some of these results are doubtful; see the notes after them.", "structure": {"cell": {"a": 6.199, "c": 12.415}, "sites": [["Cu", "4a", 0, 0, 0], ["In", "4b", 0, 0, 0.5], ["Te", "8d", 0.2156, 0.25, 0.125]], "relaxed_in": "r²SCAN+rVV10", "starting_structure": "a measured one from the Crystallography Open Database"}, "values": {"net_doping_per_cm3": [1e+18, 1e+19, 1e+20, 1e+21], "seebeck_coefficient_microvolt_per_K": {"300 K": [439, 248, 93, 34], "600 K": [172, 338, 167, 67], "900 K": [-91, 263, 223, 98]}, "seebeck_coefficient_with_scattering_by_density_of_states_microvolt_per_K": {"300 K": [352, 185, 52, 7], "600 K": [-301, 82, 102, 16], "900 K": [-174, -211, 96, 29]}, "seebeck_coefficient_by_axis_microvolt_per_K": {"a": {"300 K": [438, 248, 93, 33], "600 K": [162, 337, 167, 66], "900 K": [-105, 255, 223, 96]}, "c": {"300 K": [440, 248, 93, 34], "600 K": [195, 338, 167, 68], "900 K": [-58, 281, 225, 101]}}, "conductivity_over_relaxation_time_1e18_per_ohm_m_s": {"300 K": [0.06, 0.6, 5.5, 41], "600 K": [0.098, 0.55, 5.2, 40], "900 K": [0.52, 0.64, 4.8, 39]}, "conductivity_over_relaxation_time_by_axis_1e18_per_ohm_m_s": {"a": {"300 K": [0.061, 0.6, 5.6, 41], "600 K": [0.1, 0.56, 5.3, 40], "900 K": [0.55, 0.65, 4.9, 39]}, "c": {"300 K": [0.058, 0.58, 5.4, 39], "600 K": [0.091, 0.54, 5.0, 39], "900 K": [0.46, 0.61, 4.7, 38]}}, "undoped_seebeck_coefficient_microvolt_per_K": {"300 K": -389, "600 K": -192, "900 K": -139}, "undoped_seebeck_coefficient_with_scattering_by_density_of_states_microvolt_per_K": {"300 K": -480, "600 K": -232, "900 K": -160}, "undoped_seebeck_coefficient_by_axis_microvolt_per_K": {"a": {"300 K": -395, "600 K": -198, "900 K": -151}, "c": {"300 K": -376, "600 K": -179, "900 K": -109}}, "undoped_conductivity_over_relaxation_time_1e18_per_ohm_m_s": {"300 K": 0.0029, "600 K": 0.13, "900 K": 0.57}, "undoped_conductivity_over_relaxation_time_by_axis_1e18_per_ohm_m_s": {"a": {"300 K": 0.003, "600 K": 0.14, "900 K": 0.61}, "c": {"300 K": 0.0026, "600 K": 0.12, "900 K": 0.5}}, "undoped_carriers_of_each_sign_per_cm3": {"300 K": 5200000000000000.0, "600 K": 3.3e+17, "900 K": 2.2e+18}, "fermi_level_below_the_valence_band_top_eV": {"300 K": [-0.06, 0.01, 0.11, 0.4], "600 K": [-0.18, -0.06, 0.09, 0.38], "900 K": [-0.26, -0.15, 0.04, 0.36]}, "conductivity_mass_in_electron_masses": {"300 K": [0.47, 0.47, 0.51, 0.69], "600 K": [0.51, 0.51, 0.54, 0.71], "900 K": [0.56, 0.56, 0.59, 0.73]}, "seebeck_mass_in_electron_masses": {"300 K": [0.66, 0.67, 0.71, 1.1], "600 K": [0.72, 0.73, 0.77, 1.1], "900 K": [0.81, 0.81, 0.85, 1.2]}, "highest_power_factor_over_relaxation_time_1e10_W_per_m_K2_s": {"300 K": 5.0, "600 K": 18, "900 K": 37}, "doping_at_that_power_factor_per_cm3": {"300 K": 5e+19, "600 K": 1e+21, "900 K": 1e+21}, "seebeck_coefficient_at_that_power_factor_microvolt_per_K": {"300 K": 129, "600 K": 67, "900 K": 98}, "with_a_coefficient_of_at_least_100_microvolt_per_K": {"highest_power_factor_over_relaxation_time_1e10_W_per_m_K2_s": {"600 K": 16, "900 K": 37}, "doping_at_that_power_factor_per_cm3": {"600 K": 3e+20, "900 K": 9e+20}, "seebeck_coefficient_at_that_power_factor_microvolt_per_K": {"600 K": 101, "900 K": 100}}, "gap_of_these_bands_eV": 0.3}, "ground_state": {"method": "r²SCAN+rVV10", "program": "dft", "energy_above_hull_meV_per_atom": 0, "magnetic_order": "none"}, "notes_on_the_results": {"notes": ["The undoped crystal's own electrons and holes change the coefficient by 10 μV/K or more up to 10¹⁸ per cm³ at 600 K and up to 10¹⁹ at 900 K, and the second set's often at heavier doping and lower temperature too. Those values, of which some even have their sign reversed, hang on the gap, and on giving electrons and holes the same relaxation time. r²SCAN usually makes a gap too narrow. HSE06 gives these bands a gap of 0.80 eV.", "The bands have a gap of 0.30 eV, against a gap of 0.48 eV without spin–orbit coupling.", "Within 0.3 eV of their top, the valence bands have maxima at Γ (one valley) and at Γ (one valley, 0.02 eV lower).", "The highest power factor is sought among the dopings of 10¹⁷ to 10²¹ per cm³ that give the coefficient the carriers' own sign, and leave the Fermi level within 0.5 eV of the gap. At 600 and 900 K it is still rising at one of those limits. At 600 and 900 K its coefficient is under 100 μV/K in size, so the carriers' own conduction of heat would leave a poor thermoelectric."]}, "run_times": {"this_property": ["r²SCAN single point, 2 runs (8 atoms): 7 s (36 k-points) and 16 s (144 k-points) on 4 vCPUs (Intel Xeon).", "r²SCAN single point with band energies, 2 runs (8 atoms, 5×5×5 k-mesh): 14 s (bands at 3 k-points) and 38 s (bands at 61 k-points) on 4 vCPUs (Intel Xeon).", "r²SCAN+SOC single point with band energies, 4 runs (8 atoms, 75 k-points): from 46 s (bands at 74 k-points) to 93 s (bands at 58 k-points) on 16 vCPUs, summing to 4.3 min.", "BoltzTraP2, band interpolation and Boltzmann transport (8 atoms, 12 bands, 139 irreducible k-points): 6 s on 4 vCPUs (Intel Xeon).", "BoltzTraP2, band interpolation and search for valleys (8 atoms, 12 bands, 139 irreducible k-points): 5 s on 4 vCPUs (Intel Xeon).", "Together these used 75 vCPU-minutes."]}}